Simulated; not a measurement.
{"series": "Li in the voids of amorphous alloys that are about half Co", "what_changes": "the other metal", "about": "These values are gathered from the members' own records, and the series may have further members that aren't given here. A pair of members is compared in the methods that have both. The methods disagree on it if two put it in opposite orders, each by more than any stated margin, and it's otherwise too close to tell if one is within that margin. Signs are counted likewise. A percentage is null where the mean size is within the margin. Agreement between methods doesn't show that they're right.", "quantities": [{"quantity": "the mean solution energy of an extra atom that was put into a void, against its element, in eV", "methods_and_checks": ["Plane-wave PAW DFT, on paths that a learned potential proposed, in cells of 100 to 120 atoms that learned potentials quenched. The other methods are single points on them, and PBEsol's and RPBE's are scaled to their own volumes. This missed its check. In 16 scored cases in glasses of metals alone, the main method's mean barrier was on average 48% from the measured activation energy of diffusion (Hahn et al., 1987; Dörner and Mehrer, 1991; Sharma et al., 1994; Faupel et al., 2003; Rigoni et al., 2024), and too low in all, where our mark was 20%. So these single hops' barriers and rates shouldn't be taken for those of long-range diffusion. Changes between guests in one glass were off by a mean of 0.18 eV, or 65% of their measured size, and 8 of the 8 over 0.3 eV had the right sign. Ag's mean barrier in CuZr was 32% over a doubtful measurement that we had set aside beforehand. No solution energy was checked. Sites differ, so in nitrides and carbides a case's mean solution energy has a standard error of about 0.24 eV (34% of its typical size), and its mean barrier one of 0.23 eV (18%). In other hosts those are 0.16 eV (26%) and 0.18 eV (16%)."]}, {"quantity": "the mean barrier of the lowest single hop that was found from where it came to rest, in eV", "methods_and_checks": ["Plane-wave PAW DFT, on paths that a learned potential proposed, in cells of 100 to 120 atoms that learned potentials quenched. The other methods are single points on them, and PBEsol's and RPBE's are scaled to their own volumes. This missed its check. In 16 scored cases in glasses of metals alone, the main method's mean barrier was on average 48% from the measured activation energy of diffusion (Hahn et al., 1987; Dörner and Mehrer, 1991; Sharma et al., 1994; Faupel et al., 2003; Rigoni et al., 2024), and too low in all, where our mark was 20%. So these single hops' barriers and rates shouldn't be taken for those of long-range diffusion. Changes between guests in one glass were off by a mean of 0.18 eV, or 65% of their measured size, and 8 of the 8 over 0.3 eV had the right sign. Ag's mean barrier in CuZr was 32% over a doubtful measurement that we had set aside beforehand. No solution energy was checked. Sites differ, so in nitrides and carbides a case's mean solution energy has a standard error of about 0.24 eV (34% of its typical size), and its mean barrier one of 0.23 eV (18%). In other hosts those are 0.16 eV (26%) and 0.18 eV (16%)."], "members": [{"member": "amorphous Co₅₀Ti₅₀"}, {"member": "amorphous Co₅₀Zr₅₀"}, {"member": "amorphous Co₅₀Ta₅₀"}, {"member": "amorphous Co₅₅W₄₅"}]}, {"quantity": "the mean energy at that hop's top, against the guest's element, in eV", "methods_and_checks": ["Plane-wave PAW DFT, on paths that a learned potential proposed, in cells of 100 to 120 atoms that learned potentials quenched. The other methods are single points on them, and PBEsol's and RPBE's are scaled to their own volumes. This missed its check. In 16 scored cases in glasses of metals alone, the main method's mean barrier was on average 48% from the measured activation energy of diffusion (Hahn et al., 1987; Dörner and Mehrer, 1991; Sharma et al., 1994; Faupel et al., 2003; Rigoni et al., 2024), and too low in all, where our mark was 20%. So these single hops' barriers and rates shouldn't be taken for those of long-range diffusion. Changes between guests in one glass were off by a mean of 0.18 eV, or 65% of their measured size, and 8 of the 8 over 0.3 eV had the right sign. Ag's mean barrier in CuZr was 32% over a doubtful measurement that we had set aside beforehand. No solution energy was checked. Sites differ, so in nitrides and carbides a case's mean solution energy has a standard error of about 0.24 eV (34% of its typical size), and its mean barrier one of 0.23 eV (18%). In other hosts those are 0.16 eV (26%) and 0.18 eV (16%)."], "members": [{"member": "amorphous Co₅₀Ti₅₀"}, {"member": "amorphous Co₅₀Zr₅₀"}, {"member": "amorphous Co₅₀Ta₅₀"}, {"member": "amorphous Co₅₅W₄₅"}]}]}